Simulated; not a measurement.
{"material": "amorphous SiO₂/largely crystalline HfO₂ with an oxide layer of 50% Ce and 50% Gd, at 10.9×10¹⁴ cations/cm²", "family": "thinner and thicker dipole layers between amorphous silica and largely crystalline hafnia", "design": {"dopant": "Ce", "codopant": "Gd", "share": 50, "cations": 12}, "added_cations_1e14_per_cm2": {"Ce": 5.44, "Gd": 5.44}, "method": "Learned potentials made this structure. NEP89 quenched the two films, and PET-MAD relaxed them, and then, with every mass set to 25 u, melted the middle of the stack at 5000 K, held it at 3200 K for 4.5 ps, cooled it to 1400 K in 9 ps and then to 100 K, and relaxed it. r²SCAN in VASP at 420 eV (PAW, Γ point, dipole correction) then relaxed it for up to 12 steps, towards 0.12 eV/Å. Atoms tagged 0 stayed where the potentials put them, and those tagged 2 moved as one body. A threshold shift is the vacuum step of a blank, which is the same stack with a layer of HfO₂, less this stack's. The learned potential is poor for open 4f shells, so it melted Y in place of Gd, and only the DFT relaxation tells the two apart. There Gd is trivalent, with its 4f electrons held in the core, so their levels are left out of the gap. Our DFT code has no PAW file of Eu, Gd or Yb with 4f in the core, so VASP calculated these cells. The undoped ones are our DFT code's. The blank's layer has as many cations as this one. What HSE06 adds to the blank is taken from a blank with eight. No cell was tested for whether bonds still join the silica to the hafnia.", "check_against_measurements": "At this dose the method failed its check. With La, Al and Y, mean shifts from the blank were 0.37 V off, where predicting no shift gives 0.29, though the three came out in the measured order. From the stack with no layer, which wasn't the check's zero, they were 0.20 V off. The measured values were interpolated or scaled from other doses, and the other elements and quantities are unchecked at this one. No measured shift was compared for Ce. Measured with Gd alone, in other stacks: about −0.35 V from a cap of unknown dose, though +0.11 V without the gate's silicon overlayer (Caraveo-Frescas et al., Applied Physics Letters, 2012).", "limits": "There is no silicon channel, gate metal or fixed charge, and the layer was put at the interface by hand. The potentials have no explicit long-range electrostatics. PET-MAD's energies favour large dipoles more than r²SCAN's do, so it probably exaggerates differences between layers. The slab's free faces can set its gap. The melt's height is fixed by an assumed volume for each oxide, which the added thickness mostly repeats.", "note": "This is one small glass. Its step scatters from glass to glass by 0.6 to 1.2 V, depending on the layer, so only the mean of many is a prediction. A state's shares are of its weight inside VASP's PAW spheres, and another division would give other shares.", "zero_of_the_shifts": "The blank only adds HfO₂ to HfO₂, which should shift nothing, yet its vacuum step lies 0.41 ± 0.05 V from that of the stack with no layer, for an unknown cause. So the zero of these shifts is unsure by about that much, and those from the blank were mostly more negative than the measured ones.", "threshold_shift_of_all_cells_V": {"mean": -0.702, "standard_error": 0.07, "cells": 125, "mean_from_the_stack_with_no_layer": -0.285}, "r2SCAN": {"vacuum_step_hafnia_less_silica_eV": -1.228, "slab_gap_eV": 1.502, "highest_filled_state_shares": {"O": 0.92, "Si": 0.0, "Hf": 0.07, "Ce": 0.01, "Gd": 0.0}, "lowest_empty_state_shares": {"O": 0.02, "Si": 0.0, "Hf": 0.0, "Ce": 0.98, "Gd": 0.0}, "threshold_shift_V": -0.617, "largest_force_left_eV_per_angstrom": 0.318, "dopants": {"Ce": {"effective_coordination_number": 5.09, "oxygen_bond_angstrom": 2.22, "share_of_its_oxygens_on_Si": 0.31, "share_of_its_oxygens_on_Hf": 0.56}, "Gd": {"effective_coordination_number": 5.8, "oxygen_bond_angstrom": 2.303, "share_of_its_oxygens_on_Si": 0.41, "share_of_its_oxygens_on_Hf": 0.52}}, "Si_O_Si_bridges": 39, "oxygens_on_one_Si": 18, "O_O_bonds": 0}, "structure_from_the_learned_potentials": {"cell_angstrom": [10.5, 10.5, 31.0], "elements": "O O Si O O O O Si Si O O Si O O O Si O O Si Si Si O O Si O O O Si O O Si Si O O O O O Si Si O O O Si Si O O Si O O Si O O O O O O O O O Si O Si Si O O O O Si Si O O Si O Hf O Hf O Hf Hf O O Hf Hf O O O O Hf O O O O O O O Hf O Hf O Hf O Hf O O Hf O O Hf O O O Hf O Hf O O O O O Hf O O O Hf O O O O Hf Hf O Hf Hf Hf O O O Hf O O O O O Hf O O O O O Ce O Ce O Gd Gd O Gd Gd O Ce O O O O O Ce O O O O Ce O O Gd Ce Gd O", "tags": "011101000101001110010010000011001100010010101110111010100001101011110111112211121121222211222112111112122111222222221111121112121221121222211222111111111111111111111111111111111", "positions_angstrom": [[2.293, 9.936, 7.304], [3.332, 0.464, 14.547], [9.478, 6.144, 11.013], [1.636, 7.864, 11.576], [10.026, 10.475, 7.509], [9.674, 2.547, 9.659], [7.614, 9.796, 6.2], [3.198, 8.731, 6.71], [0.568, 2.601, 8.777], [9.636, 1.043, 16.106], [9.346, 1.275, 5.412], [3.024, 0.817, 16.1], [1.461, 1.271, 8.785], [9.196, 4.045, 5.544], [1.542, 5.851, 13.222], [6.842, 5.759, 9.754], [9.658, 6.747, 12.552], [6.15, 9.936, 8.356], [1.002, 10.329, 8.203], [8.602, 3.404, 10.533], [3.392, 6.002, 7.586], [3.493, 7.612, 7.862], [5.6, 6.019, 10.74], [0.441, 7.893, 5.909], [5.853, 1.203, 6.394], [0.282, 7.858, 7.551], [1.754, 5.787, 7.652], [6.083, 5.442, 6.851], [1.654, 2.219, 12.86], [4.449, 0.394, 10.284], [0.398, 6.431, 8.361], [9.341, 2.633, 6.333], [7.468, 4.251, 9.701], [3.829, 3.315, 10.706], [2.081, 8.043, 5.637], [0.166, 2.857, 7.235], [4.703, 9.292, 6.228], [2.959, 4.332, 9.852], [6.062, 10.117, 6.739], [10.09, 9.16, 5.328], [5.94, 5.413, 13.252], [6.029, 2.026, 8.855], [0.873, 5.865, 18.208], [9.2, 10.286, 6.104], [0.918, 9.482, 9.618], [1.512, 3.735, 9.411], [1.056, 9.329, 11.233], [9.614, 5.577, 7.765], [7.039, 0.32, 10.703], [5.479, 6.562, 12.271], [5.593, 1.24, 12.701], [6.267, 6.156, 8.294], [6.204, 8.009, 12.49], [4.55, 5.86, 6.384], [10.207, 9.624, 12.078], [10.116, 6.56, 5.397], [7.469, 5.895, 6.078], [5.995, 3.833, 6.855], [8.076, 2.392, 7.312], [5.875, 0.529, 9.553], [2.214, 10.272, 11.96], [9.087, 5.544, 6.189], [7.118, 1.168, 12.115], [3.85, 4.76, 8.555], [0.143, 6.537, 9.94], [8.745, 9.304, 15.331], [8.077, 6.673, 10.384], [2.408, 6.557, 12.025], [6.465, 2.39, 7.337], [7.854, 2.571, 11.696], [2.599, 5.604, 10.762], [0.02, 5.971, 13.836], [0.141, 6.943, 15.151], [8.093, 0.503, 21.466], [4.731, 0.583, 23.663], [8.223, 1.845, 25.241], [7.168, 1.302, 19.828], [1.171, 5.991, 21.547], [10.378, 3.224, 20.162], [6.469, 2.996, 25.67], [8.494, 4.919, 16.789], [4.865, 0.627, 21.506], [9.969, 4.431, 24.139], [4.522, 7.655, 20.68], [4.73, 5.833, 23.657], [9.976, 0.555, 25.616], [1.219, 0.588, 23.658], [4.725, 7.093, 25.239], [7.775, 2.641, 15.312], [6.479, 4.703, 22.066], [9.978, 8.246, 25.668], [8.226, 8.561, 23.855], [4.728, 8.56, 23.85], [6.394, 9.768, 21.925], [6.406, 3.15, 18.304], [4.724, 1.845, 25.242], [9.663, 1.766, 21.298], [4.786, 5.896, 21.426], [1.561, 2.445, 20.834], [5.588, 1.299, 18.332], [1.626, 7.686, 20.641], [1.22, 1.846, 25.24], [8.049, 0.462, 13.258], [1.22, 3.312, 23.849], [1.222, 7.096, 25.235], [2.98, 10.306, 21.89], [5.247, 4.846, 19.839], [0.533, 0.47, 17.543], [6.479, 0.555, 25.613], [4.722, 3.307, 23.847], [2.972, 5.803, 25.601], [9.976, 9.683, 24.142], [8.218, 5.839, 23.658], [2.971, 4.426, 24.136], [8.22, 3.312, 23.851], [1.214, 5.836, 23.655], [4.794, 8.112, 17.936], [2.992, 5.123, 21.926], [0.999, 9.48, 14.692], [9.1, 7.657, 16.467], [0.824, 4.709, 17.087], [2.973, 8.243, 25.667], [4.796, 10.233, 19.598], [6.406, 3.143, 20.53], [4.661, 2.173, 20.24], [6.473, 5.803, 25.615], [8.312, 4.164, 20.098], [6.473, 8.245, 25.672], [7.683, 0.583, 15.463], [6.478, 9.678, 24.144], [8.231, 0.588, 23.66], [1.126, 0.666, 21.491], [8.32, 5.641, 21.527], [6.471, 4.43, 24.141], [6.508, 1.89, 22.116], [9.97, 2.997, 25.668], [2.973, 0.554, 25.609], [8.224, 7.093, 25.243], [2.972, 2.995, 25.667], [10.294, 9.113, 17.483], [10.021, 9.862, 21.984], [1.225, 8.563, 23.845], [9.969, 5.804, 25.611], [2.976, 9.679, 24.142], [1.106, 10.306, 19.576], [1.582, 1.625, 16.105], [10.13, 4.534, 21.977], [7.834, 7.011, 14.911], [2.028, 6.994, 17.942], [5.795, 7.929, 16.123], [9.74, 4.632, 14.252], [3.488, 1.637, 11.853], [6.729, 0.157, 17.173], [7.279, 4.815, 14.782], [2.016, 8.058, 15.956], [3.916, 8.089, 15.002], [4.527, 9.41, 13.377], [6.364, 8.589, 19.579], [10.328, 2.233, 18.4], [10.1, 8.499, 19.899], [5.888, 5.635, 16.385], [4.182, 1.514, 16.94], [9.797, 7.004, 21.489], [0.943, 5.083, 19.683], [8.327, 9.536, 19.979], [6.852, 5.273, 18.224], [2.469, 10.02, 17.08], [9.962, 6.701, 18.282], [7.175, 6.719, 20.355], [6.218, 9.643, 14.674], [0.704, 0.638, 13.776], [7.467, 7.658, 17.678], [3.894, 7.038, 12.493], [3.103, 8.698, 19.305], [9.845, 3.34, 16.268], [8.224, 8.642, 13.3], [9.49, 4.56, 11.261]]}, "structure_after_r2SCAN": {"cell_angstrom": [10.5, 10.5, 31.0], "elements": "O O Si O O O O Si Si O O Si O O O Si O O Si Si Si O O Si O O O Si O O Si Si O O O O O Si Si O O O Si Si O O Si O O Si O O O O O O O O O Si O Si Si O O O O Si Si O O Si O Hf O Hf O Hf Hf O O Hf Hf O O O O Hf O O O O O O O Hf O Hf O Hf O Hf O O Hf O O Hf O O O Hf O Hf O O O O O Hf O O O Hf O O O O Hf Hf O Hf Hf Hf O O O Hf O O O O O Hf O O O O O Ce O Ce O Gd Gd O Gd Gd O Ce O O O O O Ce O O O O Ce O O Gd Ce Gd O", "tags": "011101000101001110010010000011001100010010101110111010100001101011110111112211121121222211222112111112122111222222221111121112121221121222211222111111111111111111111111111111111", "positions_angstrom": [[2.293, 9.936, 7.304], [3.69, 0.575, 14.345], [9.56, 6.159, 10.965], [1.856, 7.982, 11.544], [10.026, 10.475, 7.509], [9.691, 2.489, 9.656], [7.614, 9.796, 6.2], [3.198, 8.731, 6.71], [0.568, 2.601, 8.777], [9.981, 1.058, 15.915], [9.346, 1.275, 5.412], [3.348, 0.9, 15.892], [1.461, 1.271, 8.785], [9.196, 4.045, 5.544], [1.736, 5.874, 13.106], [6.916, 5.74, 9.712], [9.826, 6.747, 12.479], [6.15, 9.936, 8.356], [1.002, 10.329, 8.203], [8.67, 3.438, 10.47], [3.392, 6.002, 7.586], [3.493, 7.612, 7.862], [5.699, 5.887, 10.735], [0.441, 7.893, 5.909], [5.853, 1.203, 6.394], [0.282, 7.858, 7.551], [1.754, 5.787, 7.652], [6.083, 5.442, 6.851], [1.794, 2.322, 12.954], [4.61, 0.329, 10.481], [0.398, 6.431, 8.361], [9.341, 2.633, 6.333], [7.568, 4.252, 9.586], [3.814, 3.314, 10.716], [2.081, 8.043, 5.637], [0.166, 2.857, 7.235], [4.703, 9.292, 6.228], [2.957, 4.318, 9.838], [6.062, 10.117, 6.739], [10.09, 9.16, 5.328], [6.022, 5.381, 13.27], [6.029, 2.026, 8.855], [1.253, 5.89, 17.978], [9.2, 10.286, 6.104], [0.939, 9.452, 9.578], [1.495, 3.747, 9.414], [1.16, 9.385, 11.177], [9.614, 5.577, 7.765], [7.202, 0.383, 10.663], [5.601, 6.493, 12.236], [5.829, 1.31, 12.718], [6.267, 6.156, 8.294], [6.385, 7.913, 12.383], [4.55, 5.86, 6.384], [10.291, 9.573, 12.016], [10.116, 6.56, 5.397], [7.469, 5.895, 6.078], [5.995, 3.833, 6.855], [8.076, 2.392, 7.312], [5.941, 0.529, 9.587], [2.18, 10.483, 11.836], [9.087, 5.544, 6.189], [7.31, 1.239, 12.072], [3.85, 4.76, 8.555], [0.221, 6.604, 9.932], [9.081, 9.351, 15.133], [8.145, 6.664, 10.348], [2.561, 6.614, 11.912], [6.465, 2.39, 7.337], [7.915, 2.698, 11.679], [2.646, 5.672, 10.64], [0.229, 5.987, 13.725], [0.406, 6.974, 15.01], [8.557, 0.522, 21.221], [5.218, 0.606, 23.399], [8.71, 1.868, 24.978], [7.548, 1.268, 19.609], [1.642, 5.98, 21.306], [10.826, 3.235, 19.946], [6.956, 3.019, 25.407], [8.858, 4.913, 16.628], [5.346, 0.656, 21.277], [10.456, 4.454, 23.876], [4.984, 7.662, 20.441], [5.218, 5.856, 23.394], [10.463, 0.578, 25.352], [1.707, 0.612, 23.395], [5.212, 7.116, 24.975], [8.085, 2.613, 15.185], [6.957, 4.712, 21.82], [10.466, 8.269, 25.405], [8.714, 8.584, 23.592], [5.215, 8.583, 23.587], [6.872, 9.792, 21.689], [6.825, 3.154, 18.112], [5.211, 1.868, 24.978], [10.12, 1.771, 21.054], [5.259, 5.924, 21.209], [2.006, 2.459, 20.583], [5.924, 1.349, 18.123], [2.064, 7.689, 20.456], [1.708, 1.869, 24.977], [8.367, 0.57, 13.13], [1.707, 3.336, 23.585], [1.71, 7.119, 24.972], [3.448, 10.332, 21.628], [5.696, 4.861, 19.642], [0.899, 0.485, 17.352], [6.967, 0.578, 25.35], [5.21, 3.33, 23.583], [3.46, 5.826, 25.337], [10.463, 9.706, 23.879], [8.706, 5.862, 23.395], [3.459, 4.449, 23.873], [8.708, 3.335, 23.587], [1.702, 5.859, 23.392], [5.169, 8.178, 17.69], [3.47, 5.139, 21.677], [1.34, 9.583, 14.538], [9.443, 7.729, 16.297], [1.216, 4.752, 16.842], [3.46, 8.266, 25.403], [5.205, 10.293, 19.381], [6.861, 3.151, 20.296], [5.104, 2.214, 20.037], [6.961, 5.827, 25.351], [8.761, 4.179, 19.858], [6.96, 8.268, 25.409], [7.993, 0.59, 15.314], [6.966, 9.702, 23.881], [8.718, 0.611, 23.396], [1.582, 0.683, 21.247], [8.787, 5.646, 21.287], [6.959, 4.453, 23.878], [6.99, 1.918, 21.883], [10.458, 3.02, 25.405], [3.46, 0.577, 25.346], [8.712, 7.116, 24.979], [3.459, 3.018, 25.403], [10.666, 9.137, 17.271], [10.497, 9.87, 21.744], [1.713, 8.586, 23.581], [10.457, 5.828, 25.347], [3.464, 9.702, 23.878], [1.5, 10.329, 19.347], [1.899, 1.688, 15.948], [10.6, 4.524, 21.73], [8.14, 7.025, 14.779], [2.394, 7.034, 17.756], [6.125, 7.884, 15.866], [9.981, 4.629, 14.116], [3.614, 1.735, 12.04], [7.056, 0.161, 17.001], [7.572, 4.762, 14.632], [2.346, 8.094, 15.744], [4.257, 8.182, 14.787], [4.845, 9.481, 13.116], [6.811, 8.662, 19.321], [10.714, 2.268, 18.182], [10.551, 8.485, 19.696], [6.226, 5.642, 16.251], [4.529, 1.585, 16.73], [10.274, 6.978, 21.265], [1.343, 5.101, 19.445], [8.822, 9.584, 19.742], [7.265, 5.324, 18.056], [2.827, 10.087, 16.863], [10.329, 6.712, 18.052], [7.642, 6.749, 20.154], [6.58, 9.662, 14.435], [0.677, 0.669, 13.646], [7.817, 7.665, 17.467], [4.047, 7.023, 12.391], [3.521, 8.748, 19.106], [10.224, 3.345, 16.115], [8.396, 8.651, 13.128], [9.595, 4.575, 11.167]]}, "run_times": ["melt and quench of 2 cells with the learned potential PET-MAD, 64 runs (177 atoms): 2,506 to 5,642 s each on 4 vCPUs (AMD EPYC, Intel Xeon).", "r²SCAN relaxation in VASP, 128 runs (177 atoms): 2,319 to 20,330 s each on 16 vCPUs (AMD EPYC, Intel Xeon).", "HSE06 single point in VASP, 4 runs (177 atoms): 1,984 to 5,320 s each on 16 vCPUs (AMD EPYC)."]}